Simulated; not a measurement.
{"formula": "NiFe3V2(PO4)6", "space_group": "P1", "property": "magnetic ground state among collinear orders", "method": {"name": "r²SCAN+U (U = 2.4 eV on Ni, 2.5 eV on Fe and 1 eV on V)", "program": "dft", "known_error": "On oxides and halides with a U in our tests, it told rightly whether a magnet has a net moment or is an antiferromagnet in 158 of 184, missed measured ordered moments by 0.3 μB on average, and gave an order to 10 of 11 that really have none. Its competing phases and elements may have used any of our builds. Put on one zero, their energies agreed within 0.13 meV per atom in nine of ten, but about one magnetic run in fifty ended in another state."}, "notes": ["The moments are spins alone, and a site's is that within a sphere whose radius is about 0.4 of its atom's shortest bond.", "A label such as Fe1 counts that element's sites, in the structure's order.", "In our tests on oxides, the gap in r²SCAN with a U missed measured ones by 0.5 eV on average, and was about as often too wide as too narrow.", "With a U, an order of the d orbitals can distort a crystal far more than it really does."], "caution": "Some of these results are doubtful; see the notes after them.", "structure": {"cell": {"a": 8.231, "b": 8.255, "c": 8.288, "alpha": 62.53, "beta": 62.58, "gamma": 62.77}, "sites": [["Ni", "1a", 0, 0, 0], ["Fe", "1a", 0.2099, 0.2087, 0.2063], ["Fe", "1a", 0.5016, 0.5021, 0.503], ["Fe", "1a", 0.7101, 0.7085, 0.707], ["V", "1a", 0.3574, 0.3569, 0.3558], ["V", "1a", 0.8571, 0.8567, 0.8562], ["P", "1a", 0.1055, 0.4054, 0.8069], ["P", "1a", 0.3074, 0.9063, 0.6034], ["P", "1a", 0.4037, 0.8064, 0.1045], ["P", "1a", 0.6048, 0.3044, 0.9041], ["P", "1a", 0.8069, 0.1048, 0.404], ["P", "1a", 0.9063, 0.6045, 0.3043], ["O", "1a", 0.0296, 0.2548, 0.8441], ["O", "1a", 0.1006, 0.9133, 0.7535], ["O", "1a", 0.1124, 0.457, 0.2863], ["O", "1a", 0.179, 0.3659, 0.9627], ["O", "1a", 0.2554, 0.4309, 0.602], ["O", "1a", 0.2547, 0.8412, 0.0283], ["O", "1a", 0.2899, 0.1113, 0.4544], ["O", "1a", 0.3576, 0.7521, 0.5241], ["O", "1a", 0.3608, 0.9618, 0.18], ["O", "1a", 0.4266, 0.6003, 0.2561], ["O", "1a", 0.4569, 0.2855, 0.1079], ["O", "1a", 0.4617, 0.8646, 0.6807], ["O", "1a", 0.5275, 0.3506, 0.7497], ["O", "1a", 0.5997, 0.2548, 0.4283], ["O", "1a", 0.6137, 0.7961, 0.9531], ["O", "1a", 0.6812, 0.461, 0.8598], ["O", "1a", 0.752, 0.5247, 0.3519], ["O", "1a", 0.7568, 0.0985, 0.9121], ["O", "1a", 0.7964, 0.9523, 0.6128], ["O", "1a", 0.8433, 0.0296, 0.2544], ["O", "1a", 0.8623, 0.6805, 0.4598], ["O", "1a", 0.9142, 0.7557, 0.0988], ["O", "1a", 0.9519, 0.6146, 0.7964], ["O", "1a", 0.9627, 0.1806, 0.3629]], "relaxed_in": "r²SCAN+U (U = 2.4 eV on Ni, 2.5 eV on Fe and 1 eV on V)", "starting_structure": "a calculated one from the Alexandria database"}, "values": {"magnetic_order": "ferrimagnetic", "kind_of_order_is_decided_in_this_method": true, "net_moment_μB_per_formula_unit": 0.0, "site_moments_μB": {"Ni": 1.69, "Fe1": -3.95, "Fe2": -3.96, "Fe3": 3.95, "V1": 1.58, "V2": 1.01, "O7": -0.05, "O11": -0.05, "O3": -0.05, "O4": -0.1, "O24": -0.09, "O9": -0.09, "O16": 0.09, "O21": 0.09, "O12": 0.09, "O8": -0.09, "O13": -0.09, "O17": -0.09, "O5": -0.06, "O14": -0.06, "O10": -0.06}, "list_of_orders": [{"order": "the ground state's order (spins opposed in none of the Ni–V2 pairs at 2.84 Å, all of the Fe2–V1 pairs at 2.90 Å, all of the Fe1–V1 pairs at 2.95 Å, all of the Fe2–Fe3 pairs at 4.09 Å, all of the Fe1–Ni pairs at 4.12 Å and all at 5.52 Å)", "energy_meV_per_magnetic_atom": -11.4}, {"order": "spins opposed in none of the Ni–V2 pairs at 2.84 Å, none of the Fe2–V1 pairs at 2.90 Å, none of the Fe1–V1 pairs at 2.95 Å, all of the Fe2–Fe3 pairs at 4.09 Å, all of the Fe1–Ni pairs at 4.12 Å and all at 5.52 Å", "energy_meV_per_magnetic_atom": -8.6}, {"order": "spins opposed in none of the Ni–V2 pairs at 2.84 Å, all of the Fe2–V1 pairs at 2.90 Å, all of the Fe1–V1 pairs at 2.95 Å, all of the Fe2–Fe3 pairs at 4.09 Å, none of the Fe1–Ni pairs at 4.12 Å and all at 5.52 Å", "energy_meV_per_magnetic_atom": -6.9}, {"order": "spins opposed in all of the Ni–V2 pairs at 2.84 Å, none of the Fe2–V1 pairs at 2.90 Å, all of the Fe1–V1 pairs at 2.95 Å, none of the Fe2–Fe3 pairs at 4.09 Å, none of the Fe1–Ni pairs at 4.12 Å and none at 5.52 Å", "energy_meV_per_magnetic_atom": -4.8}, {"order": "parallel spins", "energy_meV_per_magnetic_atom": 0}, {"order": "Fe opposed to Ni and V (spins opposed in none of the Ni–V2 pairs at 2.84 Å, all of the Fe2–V1 pairs at 2.90 Å, all of the Fe1–V1 pairs at 2.95 Å, none of the Fe2–Fe3 pairs at 4.09 Å, all of the Fe1–Ni pairs at 4.12 Å and all at 5.52 Å)", "energy_meV_per_magnetic_atom": 0.9}, {"order": "Fe and V opposed to Ni (spins opposed in all of the Ni–V2 pairs at 2.84 Å, none of the Fe2–V1 pairs at 2.90 Å, none of the Fe1–V1 pairs at 2.95 Å, none of the Fe2–Fe3 pairs at 4.09 Å, all of the Fe1–Ni pairs at 4.12 Å and all at 5.52 Å)", "energy_meV_per_magnetic_atom": 1.6}, {"order": "Ni and Fe opposed to V (spins opposed in all of the Ni–V2 pairs at 2.84 Å, all of the Fe2–V1 pairs at 2.90 Å, all of the Fe1–V1 pairs at 2.95 Å, none of the Fe2–Fe3 pairs at 4.09 Å, none of the Fe1–Ni pairs at 4.12 Å and none at 5.52 Å)", "energy_meV_per_magnetic_atom": 7.1}]}, "ground_state": {"method": "r²SCAN+U", "program": "dft", "energy_above_hull_meV_per_atom": 79}, "notes_on_the_results": {"notes": ["By their coarse meshes of k-points, the list's energies can be several meV off.", "The crystal's structure is within 0.1 Å of space group R3.", "The crystal's relaxation began in space group R3 with 36 atoms in the primitive cell, and didn't keep that symmetry.", "Spins are parallel out to 2.84 Å, and opposed in all of the Fe2–V1 pairs at 2.88 Å and in none of the Fe3–V2 pairs at 2.94 Å.", "This is the lowest state found from 83 collinear starts. The list's distances and energies, per Ni or Fe or V atom, are from rougher runs with fewer k-points, on the structure relaxed from parallel spins. With the two compared states relaxed and with the full k-points, this state lies 11.7 meV per Ni or Fe or V atom below parallel spins. The list leaves out further states, from −6.7 up.", "The electrons with a U may settle in several states, and this is the lowest that a search found in this cell. The orbitals with a U have less symmetry than the starting structure, and the atoms were free to follow. A run that starts from free atoms' orbitals, with high parallel spins, ends instead in a metal. That lies 7 meV per atom above the lowest state that a search of the orbitals finds, with both on a starting guess that a learned potential had relaxed and DFT hadn't."]}}